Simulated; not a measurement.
{"material": "amorphous Ti₀.₉P₀.₁O₂.₀₅ on GaN", "family": "amorphous insulators on GaN and silicon carbide", "design": {"channel": "GaN", "host": "Ti", "guest": "P", "share": 0.1, "nitrogen": 0}, "what": "one periodic stack of amorphous Ti₀.₉P₀.₁O₂.₀₅ and GaN(0001), with two interfaces", "formula": "Ga120Ti32H18N120O83P4", "method": "Quenched from the melt with the learned potential PET-MAD, and partly relaxed in r²SCAN with the channel's inner planes held. The barriers use this stack's line-up, HSE06 edges for the channel, and dielectric-dependent PBE0 edges for the vibrating glass. The channel is two mirrored halves, whose backs are capped with hydrogen and face each other across a gap.", "check_against_measurements": {"summary": "Barriers for holes were compared with 18 photoemission values from three groups, mostly of simple oxides on GaN. A change of insulator within one group's values was 0.63 eV off, against 1.03 eV for predicting no change, but among the metal oxides alone it was hardly better than predicting no change. Barriers for electrons failed the same check (1.6 eV off, no better than no change), and oxynitrides, the interface's own dipole and the other properties are unchecked.", "properties": {"barrier for holes": {"bar": "missed, with an error in a change of 0.63 eV, where 0.5 was allowed and predicting no change gives 1.03", "least_change_taken_as_resolved": "0.65 eV"}}, "failed": {"barrier for electrons": "an error in a change of 1.63 eV, against a bar of 0.50 and 1.60 for predicting no change"}}, "known_limit": "Against 12 measured cases on GaN and SiC, ten of this method's conduction edges were within about 0.8 eV, as often high as low. MgO's was about 3 eV too low, and that of an oxide of Al and Ti 1.5 eV too high. So a change in the barrier for electrons between insulators was no better than predicting none.", "caveats": ["By our own rule, a cell is partly crystallised if its cations' strongest Bragg peak is over half a perfect crystal's. Glassy ones have 0.15 to 0.4 of it, and some lie between.", "The hybrid's gaps of these glasses can miss those of real films by about 2 eV either way. Silica's is 9.9 eV against a measured 8.9 (Afanas'ev and Stesmans, 2000), and MgO's barriers on GaN are 2.3 eV for holes and 0.1 for electrons, against a measured 1.2 and 2.8 (Supardan and colleagues, 2019)."], "against_photoemission": "This very pair wasn't compared. In the check's TiO₂ on GaN, the insulator's conduction edge over the channel's valence edge is 0.53 eV above one group's measured value, and the barrier for holes is 0.34 eV above one group's measured value. This design may miss by another amount.", "quench_ps": 13.8, "partly_crystallised": false, "strongest_bragg_peak_of_the_cations": 0.371, "barriers_ev": {"electrons": 0.961, "holes": 0.996}, "r2scan_gap_at_one_k_point_ev": 2.355, "largest_force_left_ev_angstrom": 0.116, "structure_from_learned_potential": {"lattice_angstrom": [[9.567, 5.524, 0.0], [-9.567, 5.524, 0.0], [0.0, 0.0, 45.68]], "sites_fractional": [["Ga", 0.0, 0.4997, 0.6123], ["Ga", 0.1585, 0.8283, 0.6158], ["Ga", 0.0098, 0.0045, 0.6137], ["Ga", 0.1658, 0.3386, 0.6126], ["Ga", 0.3356, 0.6735, 0.6149], ["Ga", 0.3353, 0.1731, 0.6122], ["Ga", 0.5028, 0.5039, 0.6144], ["Ga", 0.6692, 0.833, 0.6158], ["Ga", 0.4983, 0.0022, 0.6133], ["Ga", 0.6669, 0.3346, 0.6136], ["Ga", 0.8307, 0.6676, 0.6146], ["Ga", 0.8362, 0.1698, 0.6134], ["N", 0.1662, 0.6678, 0.6], ["N", 0.3259, 0.999, 0.6005], ["N", 0.1692, 0.1739, 0.5993], ["N", 0.3353, 0.5055, 0.6013], ["N", 0.5054, 0.838, 0.6005], ["N", 0.5016, 0.3372, 0.5995], ["N", 0.6677, 0.6685, 0.5994], ["N", 0.8385, 0.0017, 0.602], ["N", 0.6677, 0.1673, 0.6002], ["N", 0.8331, 0.5017, 0.6005], ["N", 0.998, 0.833, 0.6003], ["N", 0.9992, 0.3343, 0.5979], ["Ga", 0.167, 0.6672, 0.5574], ["Ga", 0.3315, 0.9992, 0.5576], ["Ga", 0.1667, 0.1676, 0.5568], ["Ga", 0.3341, 0.5013, 0.5578], ["Ga", 0.5012, 0.8337, 0.5577], ["Ga", 0.5004, 0.3343, 0.5571], ["Ga", 0.6671, 0.6671, 0.5574], ["Ga", 0.8337, 0.9996, 0.5581], ["Ga", 0.6669, 0.1667, 0.5574], ["Ga", 0.8333, 0.5005, 0.5575], ["Ga", 0.9999, 0.8328, 0.5576], ["Ga", 0.9998, 0.3334, 0.5563], ["N", 0.0, 0.5, 0.5434], ["N", 0.1667, 0.8333, 0.5434], ["N", 0.0, 0.0, 0.5434], ["N", 0.1667, 0.3333, 0.5434], ["N", 0.3333, 0.6667, 0.5434], ["N", 0.3333, 0.1667, 0.5434], ["N", 0.5, 0.5, 0.5434], ["N", 0.6667, 0.8333, 0.5434], ["N", 0.5, 0.0, 0.5434], ["N", 0.6667, 0.3333, 0.5434], ["N", 0.8333, 0.6667, 0.5434], ["N", 0.8333, 0.1667, 0.5434], ["Ga", 0.0, 0.5, 0.5005], ["Ga", 0.1667, 0.8333, 0.5005], ["Ga", 0.0, 0.0, 0.5005], ["Ga", 0.1667, 0.3333, 0.5005], ["Ga", 0.3333, 0.6667, 0.5005], ["Ga", 0.3333, 0.1667, 0.5005], ["Ga", 0.5, 0.5, 0.5005], ["Ga", 0.6667, 0.8333, 0.5005], ["Ga", 0.5, 0.0, 0.5005], ["Ga", 0.6667, 0.3333, 0.5005], ["Ga", 0.8333, 0.6667, 0.5005], ["Ga", 0.8333, 0.1667, 0.5005], ["N", 0.1667, 0.6667, 0.4865], ["N", 0.3333, 1.0, 0.4865], ["N", 0.1667, 0.1667, 0.4865], ["N", 0.3333, 0.5, 0.4865], ["N", 0.5, 0.8333, 0.4865], ["N", 0.5, 0.3333, 0.4865], ["N", 0.6667, 0.6667, 0.4865], ["N", 0.8333, 1.0, 0.4865], ["N", 0.6667, 0.1667, 0.4865], ["N", 0.8333, 0.5, 0.4865], ["N", 0.0, 0.8333, 0.4865], ["N", 1.0, 0.3333, 0.4865], ["Ga", 0.1667, 0.6667, 0.4437], ["Ga", 0.3333, 1.0, 0.4437], ["Ga", 0.1667, 0.1667, 0.4437], ["Ga", 0.3333, 0.5, 0.4437], ["Ga", 0.5, 0.8333, 0.4437], ["Ga", 0.5, 0.3333, 0.4437], ["Ga", 0.6667, 0.6667, 0.4437], ["Ga", 0.8333, 1.0, 0.4437], ["Ga", 0.6667, 0.1667, 0.4437], ["Ga", 0.8333, 0.5, 0.4437], ["Ga", 0.0, 0.8333, 0.4437], ["Ga", 1.0, 0.3333, 0.4437], ["N", 0.0, 0.5, 0.4296], ["N", 0.1667, 0.8333, 0.4296], ["N", 0.0, 0.0, 0.4296], ["N", 0.1667, 0.3333, 0.4296], ["N", 0.3333, 0.6667, 0.4296], ["N", 0.3333, 0.1667, 0.4296], ["N", 0.5, 0.5, 0.4296], ["N", 0.6667, 0.8333, 0.4296], ["N", 0.5, 0.0, 0.4296], ["N", 0.6667, 0.3333, 0.4296], ["N", 0.8333, 0.6667, 0.4296], ["N", 0.8333, 0.1667, 0.4296], ["Ga", 0.0, 0.5, 0.3868], ["Ga", 0.1667, 0.8333, 0.3868], ["Ga", 0.0, 0.0, 0.3868], ["Ga", 0.1667, 0.3333, 0.3868], ["Ga", 0.3333, 0.6667, 0.3868], ["Ga", 0.3333, 0.1667, 0.3868], ["Ga", 0.5, 0.5, 0.3868], ["Ga", 0.6667, 0.8333, 0.3868], ["Ga", 0.5, 0.0, 0.3868], ["Ga", 0.6667, 0.3333, 0.3868], ["Ga", 0.8333, 0.6667, 0.3868], ["Ga", 0.8333, 0.1667, 0.3868], ["N", 0.1667, 0.6667, 0.3728], ["N", 0.3333, 1.0, 0.3728], ["N", 0.1667, 0.1667, 0.3728], ["N", 0.3333, 0.5, 0.3728], ["N", 0.5, 0.8333, 0.3728], ["N", 0.5, 0.3333, 0.3728], ["N", 0.6667, 0.6667, 0.3728], ["N", 0.8333, 1.0, 0.3728], ["N", 0.6667, 0.1667, 0.3728], ["N", 0.8333, 0.5, 0.3728], ["N", 0.0, 0.8333, 0.3728], ["N", 1.0, 0.3333, 0.3728], ["H", 0.3333, 1.0, 0.3505], ["H", 0.1667, 0.1667, 0.3505], ["H", 0.3333, 0.5, 0.3505], ["H", 0.5, 0.8333, 0.3505], ["H", 0.6667, 0.6667, 0.3505], ["H", 0.6667, 0.1667, 0.3505], ["H", 0.8333, 0.5, 0.3505], ["H", 0.0, 0.8333, 0.3505], ["H", 1.0, 0.3333, 0.3505], ["Ga", 0.9933, 0.4962, 0.0006], ["Ga", 0.1642, 0.8316, 0.0039], ["Ga", 0.0006, 0.0009, 0.0002], ["Ga", 0.1638, 0.3383, 0.9982], ["Ga", 0.3279, 0.6639, 0.0015], ["Ga", 0.3305, 0.1648, 0.9973], ["Ga", 0.4974, 0.5093, 0.9985], ["Ga", 0.6683, 0.8347, 0.0007], ["Ga", 0.4969, 0.9996, 1.0], ["Ga", 0.6598, 0.3302, 0.9988], ["Ga", 0.8319, 0.668, 0.003], ["Ga", 0.8305, 0.1664, 0.9991], ["N", 0.1593, 0.6621, 0.0154], ["N", 0.3333, 0.0026, 0.0146], ["N", 0.1677, 0.1711, 0.012], ["N", 0.3295, 0.4993, 0.0145], ["N", 0.4984, 0.8327, 0.0135], ["N", 0.4947, 0.3368, 0.0114], ["N", 0.6638, 0.6676, 0.0151], ["N", 0.8356, 0.0036, 0.0143], ["N", 0.663, 0.166, 0.0139], ["N", 0.8258, 0.4964, 0.0138], ["N", 0.9995, 0.8354, 0.0159], ["N", 0.9958, 0.3308, 0.0141], ["Ga", 0.1655, 0.6653, 0.0576], ["Ga", 0.3343, 0.0015, 0.0571], ["Ga", 0.1675, 0.1679, 0.0557], ["Ga", 0.3328, 0.4993, 0.0568], ["Ga", 0.5001, 0.8335, 0.0566], ["Ga", 0.4991, 0.334, 0.0555], ["Ga", 0.6655, 0.6666, 0.0572], ["Ga", 0.8342, 0.0011, 0.0568], ["Ga", 0.6666, 0.1667, 0.0565], ["Ga", 0.8322, 0.4989, 0.0568], ["Ga", 1.0, 0.8342, 0.0578], ["Ga", 0.9997, 0.3325, 0.0565], ["N", 0.0, 0.5, 0.0709], ["N", 0.1667, 0.8333, 0.0709], ["N", 0.0, 0.0, 0.0709], ["N", 0.1667, 0.3333, 0.0709], ["N", 0.3333, 0.6667, 0.0709], ["N", 0.3333, 0.1667, 0.0709], ["N", 0.5, 0.5, 0.0709], ["N", 0.6667, 0.8333, 0.0709], ["N", 0.5, 0.0, 0.0709], ["N", 0.6667, 0.3333, 0.0709], ["N", 0.8333, 0.6667, 0.0709], ["N", 0.8333, 0.1667, 0.0709], ["Ga", 0.0, 0.5, 0.1137], ["Ga", 0.1667, 0.8333, 0.1137], ["Ga", 0.0, 0.0, 0.1137], ["Ga", 0.1667, 0.3333, 0.1137], ["Ga", 0.3333, 0.6667, 0.1137], ["Ga", 0.3333, 0.1667, 0.1137], ["Ga", 0.5, 0.5, 0.1137], ["Ga", 0.6667, 0.8333, 0.1137], ["Ga", 0.5, 0.0, 0.1137], ["Ga", 0.6667, 0.3333, 0.1137], ["Ga", 0.8333, 0.6667, 0.1137], ["Ga", 0.8333, 0.1667, 0.1137], ["N", 0.1667, 0.6667, 0.1277], ["N", 0.3333, 1.0, 0.1277], ["N", 0.1667, 0.1667, 0.1277], ["N", 0.3333, 0.5, 0.1277], ["N", 0.5, 0.8333, 0.1277], ["N", 0.5, 0.3333, 0.1277], ["N", 0.6667, 0.6667, 0.1277], ["N", 0.8333, 1.0, 0.1277], ["N", 0.6667, 0.1667, 0.1277], ["N", 0.8333, 0.5, 0.1277], ["N", 0.0, 0.8333, 0.1277], ["N", 1.0, 0.3333, 0.1277], ["Ga", 0.1667, 0.6667, 0.1706], ["Ga", 0.3333, 1.0, 0.1706], ["Ga", 0.1667, 0.1667, 0.1706], ["Ga", 0.3333, 0.5, 0.1706], ["Ga", 0.5, 0.8333, 0.1706], ["Ga", 0.5, 0.3333, 0.1706], ["Ga", 0.6667, 0.6667, 0.1706], ["Ga", 0.8333, 1.0, 0.1706], ["Ga", 0.6667, 0.1667, 0.1706], ["Ga", 0.8333, 0.5, 0.1706], ["Ga", 0.0, 0.8333, 0.1706], ["Ga", 1.0, 0.3333, 0.1706], ["N", 0.0, 0.5, 0.1846], ["N", 0.1667, 0.8333, 0.1846], ["N", 0.0, 0.0, 0.1846], ["N", 0.1667, 0.3333, 0.1846], ["N", 0.3333, 0.6667, 0.1846], ["N", 0.3333, 0.1667, 0.1846], ["N", 0.5, 0.5, 0.1846], ["N", 0.6667, 0.8333, 0.1846], ["N", 0.5, 0.0, 0.1846], ["N", 0.6667, 0.3333, 0.1846], ["N", 0.8333, 0.6667, 0.1846], ["N", 0.8333, 0.1667, 0.1846], ["Ga", 0.0, 0.5, 0.2274], ["Ga", 0.1667, 0.8333, 0.2274], ["Ga", 0.0, 0.0, 0.2274], ["Ga", 0.1667, 0.3333, 0.2274], ["Ga", 0.3333, 0.6667, 0.2274], ["Ga", 0.3333, 0.1667, 0.2274], ["Ga", 0.5, 0.5, 0.2274], ["Ga", 0.6667, 0.8333, 0.2274], ["Ga", 0.5, 0.0, 0.2274], ["Ga", 0.6667, 0.3333, 0.2274], ["Ga", 0.8333, 0.6667, 0.2274], ["Ga", 0.8333, 0.1667, 0.2274], ["N", 0.1667, 0.6667, 0.2414], ["N", 0.3333, 1.0, 0.2414], ["N", 0.1667, 0.1667, 0.2414], ["N", 0.3333, 0.5, 0.2414], ["N", 0.5, 0.8333, 0.2414], ["N", 0.5, 0.3333, 0.2414], ["N", 0.6667, 0.6667, 0.2414], ["N", 0.8333, 1.0, 0.2414], ["N", 0.6667, 0.1667, 0.2414], ["N", 0.8333, 0.5, 0.2414], ["N", 0.0, 0.8333, 0.2414], ["N", 1.0, 0.3333, 0.2414], ["H", 0.3333, 1.0, 0.2638], ["H", 0.1667, 0.1667, 0.2638], ["H", 0.3333, 0.5, 0.2638], ["H", 0.5, 0.8333, 0.2638], ["H", 0.6667, 0.6667, 0.2638], ["H", 0.6667, 0.1667, 0.2638], ["H", 0.8333, 0.5, 0.2638], ["H", 0.0, 0.8333, 0.2638], ["H", 1.0, 0.3333, 0.2638], ["O", 0.6565, 0.1437, 0.9164], ["Ti", 0.1582, 0.9571, 0.9395], ["O", 0.3338, 0.3939, 0.7821], ["O", 0.8265, 0.046, 0.8507], ["O", 0.5278, 0.5231, 0.6541], ["O", 0.2746, 0.1004, 0.7978], ["O", 0.9431, 0.488, 0.8115], ["O", 0.2891, 0.6665, 0.9624], ["O", 0.7924, 0.3184, 0.856], ["O", 0.6621, 0.3113, 0.8011], ["O", 0.7616, 0.423, 0.7449], ["O", 0.4796, 0.2353, 0.9009], ["Ti", 0.3265, 0.6036, 0.861], ["Ti", 0.1478, 0.7778, 0.8846], ["O", 0.0188, 0.9869, 0.9596], ["O", 0.8169, 0.2072, 0.8042], ["O", 0.2576, 0.7273, 0.8673], ["O", 0.4866, 0.9903, 0.9586], ["P", 0.0002, 0.3358, 0.664], ["Ti", 0.9618, 0.4652, 0.8502], ["O", 0.1466, 0.942, 0.7488], ["Ti", 0.805, 0.6142, 0.8942], ["O", 0.522, 0.6947, 0.8691], ["Ti", 0.5031, 0.5466, 0.7816], ["O", 0.9692, 0.6226, 0.8714], ["O", 0.9875, 0.8623, 0.7021], ["Ti", 0.4164, 0.8193, 0.7998], ["Ti", 0.311, 0.0562, 0.838], ["P", 0.2175, 0.0959, 0.6723], ["O", 0.6404, 0.3152, 0.6533], ["O", 0.8838, 0.0268, 0.7225], ["O", 0.114, 0.4318, 0.8552], ["Ti", 0.163, 0.2792, 0.8551], ["O", 0.1067, 0.1567, 0.7557], ["O", 0.4635, 0.0124, 0.6523], ["O", 0.83, 0.7947, 0.865], ["O", 0.5314, 0.6673, 0.7065], ["O", 0.9815, 0.3747, 0.9119], ["O", 0.0949, 0.2079, 0.8192], ["Ti", 0.2968, 0.9743, 0.7701], ["O", 0.2932, 0.9445, 0.9142], ["O", 0.5977, 0.1375, 0.7004], ["O", 0.1757, 0.9231, 0.8599], ["O", 0.9634, 0.4655, 0.9607], ["P", 0.6713, 0.4692, 0.729], ["O", 0.7134, 0.8762, 0.9614], ["O", 0.4898, 0.1143, 0.8461], ["O", 0.0051, 0.3443, 0.6973], ["O", 0.7943, 0.4774, 0.9153], ["O", 0.8311, 0.6696, 0.6552], ["Ti", 0.3343, 0.8118, 0.9366], ["Ti", 0.8413, 0.3613, 0.782], ["O", 0.5842, 0.9809, 0.8115], ["Ti", 0.4663, 0.3668, 0.8783], ["O", 0.4754, 0.6921, 0.7705], ["O", 0.1663, 0.1512, 0.6974], ["Ti", 0.4403, 0.7218, 0.7301], ["Ti", 0.6626, 0.2005, 0.8281], ["O", 0.997, 0.4231, 0.758], ["O", 0.3435, 0.2144, 0.6543], ["O", 0.8703, 0.1999, 0.6536], ["Ti", 0.3321, 0.8589, 0.6723], ["Ti", 0.5183, 0.2178, 0.6799], ["O", 0.3402, 0.7239, 0.6532], ["Ti", 0.6734, 0.0023, 0.9342], ["O", 0.7499, 0.1469, 0.7462], ["Ti", 0.496, 0.6193, 0.9241], ["O", 0.6318, 0.2965, 0.9582], ["Ti", 0.2027, 0.2171, 0.7884], ["Ti", 0.6463, 0.6603, 0.6766], ["O", 0.4948, 0.5793, 0.9614], ["Ti", 0.8953, 0.9815, 0.878], ["Ti", 0.5444, 0.0338, 0.7323], ["O", 0.7009, 0.82, 0.8176], ["O", 0.6307, 0.9089, 0.7367], ["O", 0.0286, 0.6215, 0.7082], ["O", 0.6823, 0.8111, 0.6552], ["O", 0.3035, 0.5588, 0.909], ["O", 0.2593, 0.5844, 0.7261], ["O", 0.2932, 0.0263, 0.6869], ["O", 0.6529, 0.5168, 0.8686], ["O", 0.4182, 0.866, 0.7076], ["Ti", 0.9695, 0.714, 0.684], ["O", 0.577, 0.5544, 0.8164], ["O", 0.1347, 0.7892, 0.657], ["Ti", 0.0717, 0.4968, 0.7237], ["O", 0.134, 0.339, 0.6526], ["O", 0.4571, 0.4484, 0.9106], ["O", 0.3816, 0.8565, 0.7609], ["O", 0.3259, 0.1303, 0.9562], ["O", 0.8043, 0.9763, 0.9117], ["O", 0.7011, 0.6877, 0.916], ["Ti", 0.835, 0.3413, 0.9338], ["Ti", 0.8398, 0.8294, 0.9412], ["O", 0.5034, 0.8237, 0.923], ["O", 0.0997, 0.0134, 0.6505], ["O", 0.9939, 0.4646, 0.6523], ["O", 0.4509, 0.108, 0.7513], ["O", 0.8033, 0.164, 0.9588], ["O", 0.598, 0.5152, 0.7518], ["O", 0.3416, 0.4363, 0.8608], ["O", 0.3552, 0.6632, 0.8225], ["O", 0.1635, 0.3814, 0.9592], ["O", 0.1772, 0.8425, 0.9636], ["P", 0.7812, 0.0249, 0.745], ["O", 0.835, 0.7019, 0.9641], ["Ti", 0.7617, 0.0018, 0.8128], ["Ti", 0.4996, 0.1614, 0.9341], ["Ti", 0.0575, 0.0217, 0.727], ["O", 0.9949, 0.8381, 0.914], ["O", 0.1605, 0.6818, 0.9195], ["O", 0.554, 0.3517, 0.7096], ["O", 0.3122, 0.2145, 0.8532], ["Ti", 0.6532, 0.687, 0.8464], ["O", 0.8286, 0.9986, 0.7746], ["Ti", 0.1478, 0.4977, 0.9341], ["O", 0.0686, 0.1393, 0.8813], ["O", 0.7523, 0.5939, 0.7074], ["O", 0.3062, 0.8967, 0.8087]]}, "structure_after_r2scan": {"lattice_angstrom": [[9.567, 5.524, 0.0], [-9.567, 5.524, 0.0], [0.0, 0.0, 45.68]], "sites_fractional": [["Ga", 0.0025, 0.4968, 0.6128], ["Ga", 0.1633, 0.8263, 0.6167], ["Ga", 0.014, 0.001, 0.6145], ["Ga", 0.1685, 0.336, 0.6127], ["Ga", 0.3383, 0.6697, 0.6151], ["Ga", 0.3386, 0.1699, 0.6131], ["Ga", 0.5066, 0.5007, 0.614], ["Ga", 0.6728, 0.8295, 0.6159], ["Ga", 0.5019, 0.9985, 0.6137], ["Ga", 0.6693, 0.3308, 0.6135], ["Ga", 0.8351, 0.6655, 0.6143], ["Ga", 0.8386, 0.1666, 0.6134], ["N", 0.1692, 0.665, 0.6003], ["N", 0.3305, 0.9969, 0.6011], ["N", 0.1726, 0.1712, 0.5999], ["N", 0.3385, 0.5025, 0.6013], ["N", 0.508, 0.8345, 0.6007], ["N", 0.504, 0.3331, 0.5996], ["N", 0.6712, 0.6659, 0.5992], ["N", 0.8422, 0.999, 0.6023], ["N", 0.6701, 0.1634, 0.6], ["N", 0.8356, 0.4984, 0.6005], ["N", 0.0029, 0.8312, 0.6004], ["N", 0.0018, 0.332, 0.598], ["Ga", 0.1673, 0.6669, 0.5577], ["Ga", 0.3321, 0.9988, 0.558], ["Ga", 0.1672, 0.1673, 0.5572], ["Ga", 0.3344, 0.501, 0.5579], ["Ga", 0.5015, 0.8334, 0.5579], ["Ga", 0.5006, 0.3337, 0.5571], ["Ga", 0.6675, 0.6669, 0.5573], ["Ga", 0.8343, 0.9993, 0.5583], ["Ga", 0.6671, 0.166, 0.5574], ["Ga", 0.8335, 0.5001, 0.5576], ["Ga", 0.0006, 0.8327, 0.5577], ["Ga", 0.0, 0.3333, 0.5564], ["N", 0.0, 0.5, 0.5434], ["N", 0.1667, 0.8333, 0.5434], ["N", 0.0, 0.0, 0.5434], ["N", 0.1667, 0.3333, 0.5434], ["N", 0.3333, 0.6667, 0.5434], ["N", 0.3333, 0.1667, 0.5434], ["N", 0.5, 0.5, 0.5434], ["N", 0.6667, 0.8333, 0.5434], ["N", 0.5, 0.0, 0.5434], ["N", 0.6667, 0.3333, 0.5434], ["N", 0.8333, 0.6667, 0.5434], ["N", 0.8333, 0.1667, 0.5434], ["Ga", 0.0, 0.5, 0.5005], ["Ga", 0.1667, 0.8333, 0.5005], ["Ga", 0.0, 0.0, 0.5005], ["Ga", 0.1667, 0.3333, 0.5005], ["Ga", 0.3333, 0.6667, 0.5005], ["Ga", 0.3333, 0.1667, 0.5005], ["Ga", 0.5, 0.5, 0.5005], ["Ga", 0.6667, 0.8333, 0.5005], ["Ga", 0.5, 0.0, 0.5005], ["Ga", 0.6667, 0.3333, 0.5005], ["Ga", 0.8333, 0.6667, 0.5005], ["Ga", 0.8333, 0.1667, 0.5005], ["N", 0.1667, 0.6667, 0.4865], ["N", 0.3333, 1.0, 0.4865], ["N", 0.1667, 0.1667, 0.4865], ["N", 0.3333, 0.5, 0.4865], ["N", 0.5, 0.8333, 0.4865], ["N", 0.5, 0.3333, 0.4865], ["N", 0.6667, 0.6667, 0.4865], ["N", 0.8333, 1.0, 0.4865], ["N", 0.6667, 0.1667, 0.4865], ["N", 0.8333, 0.5, 0.4865], ["N", 0.0, 0.8333, 0.4865], ["N", 1.0, 0.3333, 0.4865], ["Ga", 0.1667, 0.6667, 0.4437], ["Ga", 0.3333, 1.0, 0.4437], ["Ga", 0.1667, 0.1667, 0.4437], ["Ga", 0.3333, 0.5, 0.4437], ["Ga", 0.5, 0.8333, 0.4437], ["Ga", 0.5, 0.3333, 0.4437], ["Ga", 0.6667, 0.6667, 0.4437], ["Ga", 0.8333, 1.0, 0.4437], ["Ga", 0.6667, 0.1667, 0.4437], ["Ga", 0.8333, 0.5, 0.4437], ["Ga", 0.0, 0.8333, 0.4437], ["Ga", 1.0, 0.3333, 0.4437], ["N", 0.0, 0.5, 0.4296], ["N", 0.1667, 0.8333, 0.4296], ["N", 0.0, 0.0, 0.4296], ["N", 0.1667, 0.3333, 0.4296], ["N", 0.3333, 0.6667, 0.4296], ["N", 0.3333, 0.1667, 0.4296], ["N", 0.5, 0.5, 0.4296], ["N", 0.6667, 0.8333, 0.4296], ["N", 0.5, 0.0, 0.4296], ["N", 0.6667, 0.3333, 0.4296], ["N", 0.8333, 0.6667, 0.4296], ["N", 0.8333, 0.1667, 0.4296], ["Ga", 0.0, 0.5, 0.3868], ["Ga", 0.1667, 0.8333, 0.3868], ["Ga", 0.0, 0.0, 0.3868], ["Ga", 0.1667, 0.3333, 0.3868], ["Ga", 0.3333, 0.6667, 0.3868], ["Ga", 0.3333, 0.1667, 0.3868], ["Ga", 0.5, 0.5, 0.3868], ["Ga", 0.6667, 0.8333, 0.3868], ["Ga", 0.5, 0.0, 0.3868], ["Ga", 0.6667, 0.3333, 0.3868], ["Ga", 0.8333, 0.6667, 0.3868], ["Ga", 0.8333, 0.1667, 0.3868], ["N", 0.1667, 0.6667, 0.3728], ["N", 0.3333, 1.0, 0.3728], ["N", 0.1667, 0.1667, 0.3728], ["N", 0.3333, 0.5, 0.3728], ["N", 0.5, 0.8333, 0.3728], ["N", 0.5, 0.3333, 0.3728], ["N", 0.6667, 0.6667, 0.3728], ["N", 0.8333, 1.0, 0.3728], ["N", 0.6667, 0.1667, 0.3728], ["N", 0.8333, 0.5, 0.3728], ["N", 0.0, 0.8333, 0.3728], ["N", 1.0, 0.3333, 0.3728], ["H", 0.3333, 1.0, 0.3505], ["H", 0.1667, 0.1667, 0.3505], ["H", 0.3333, 0.5, 0.3505], ["H", 0.5, 0.8333, 0.3505], ["H", 0.6667, 0.6667, 0.3505], ["H", 0.6667, 0.1667, 0.3505], ["H", 0.8333, 0.5, 0.3505], ["H", 0.0, 0.8333, 0.3505], ["H", 1.0, 0.3333, 0.3505], ["Ga", 0.9921, 0.4967, 0.0002], ["Ga", 0.163, 0.8328, 0.0033], ["Ga", 0.9997, 0.0007, 0.0003], ["Ga", 0.1628, 0.3382, 0.9983], ["Ga", 0.3263, 0.6647, 0.0004], ["Ga", 0.3302, 0.1667, 0.9985], ["Ga", 0.4963, 0.5104, 0.9973], ["Ga", 0.6677, 0.8349, 0.0005], ["Ga", 0.4976, 0.9999, 0.0009], ["Ga", 0.6581, 0.3291, 0.999], ["Ga", 0.8316, 0.6679, 0.0023], ["Ga", 0.8296, 0.1662, 0.9991], ["N", 0.1587, 0.6633, 0.0149], ["N", 0.3326, 0.0026, 0.0147], ["N", 0.166, 0.1715, 0.0124], ["N", 0.3289, 0.5008, 0.0139], ["N", 0.4974, 0.8314, 0.0134], ["N", 0.4946, 0.3386, 0.0116], ["N", 0.6636, 0.6677, 0.0144], ["N", 0.8346, 0.0032, 0.0142], ["N", 0.6634, 0.1662, 0.0143], ["N", 0.8252, 0.4964, 0.0136], ["N", 0.9984, 0.8353, 0.0158], ["N", 0.9951, 0.3316, 0.0139], ["Ga", 0.1654, 0.6656, 0.0572], ["Ga", 0.3339, 0.0012, 0.0571], ["Ga", 0.1669, 0.1679, 0.0559], ["Ga", 0.3329, 0.4997, 0.0564], ["Ga", 0.4997, 0.8329, 0.0566], ["Ga", 0.4992, 0.3346, 0.0555], ["Ga", 0.6655, 0.6664, 0.0568], ["Ga", 0.8339, 0.001, 0.0567], ["Ga", 0.6668, 0.1669, 0.0567], ["Ga", 0.8322, 0.499, 0.0566], ["Ga", 0.9997, 0.834, 0.0577], ["Ga", 0.9995, 0.3326, 0.0564], ["N", 0.0, 0.5, 0.0709], ["N", 0.1667, 0.8333, 0.0709], ["N", 0.0, 0.0, 0.0709], ["N", 0.1667, 0.3333, 0.0709], ["N", 0.3333, 0.6667, 0.0709], ["N", 0.3333, 0.1667, 0.0709], ["N", 0.5, 0.5, 0.0709], ["N", 0.6667, 0.8333, 0.0709], ["N", 0.5, 0.0, 0.0709], ["N", 0.6667, 0.3333, 0.0709], ["N", 0.8333, 0.6667, 0.0709], ["N", 0.8333, 0.1667, 0.0709], ["Ga", 0.0, 0.5, 0.1137], ["Ga", 0.1667, 0.8333, 0.1137], ["Ga", 0.0, 0.0, 0.1137], ["Ga", 0.1667, 0.3333, 0.1137], ["Ga", 0.3333, 0.6667, 0.1137], ["Ga", 0.3333, 0.1667, 0.1137], ["Ga", 0.5, 0.5, 0.1137], ["Ga", 0.6667, 0.8333, 0.1137], ["Ga", 0.5, 0.0, 0.1137], ["Ga", 0.6667, 0.3333, 0.1137], ["Ga", 0.8333, 0.6667, 0.1137], ["Ga", 0.8333, 0.1667, 0.1137], ["N", 0.1667, 0.6667, 0.1277], ["N", 0.3333, 1.0, 0.1277], ["N", 0.1667, 0.1667, 0.1277], ["N", 0.3333, 0.5, 0.1277], ["N", 0.5, 0.8333, 0.1277], ["N", 0.5, 0.3333, 0.1277], ["N", 0.6667, 0.6667, 0.1277], ["N", 0.8333, 1.0, 0.1277], ["N", 0.6667, 0.1667, 0.1277], ["N", 0.8333, 0.5, 0.1277], ["N", 0.0, 0.8333, 0.1277], ["N", 1.0, 0.3333, 0.1277], ["Ga", 0.1667, 0.6667, 0.1706], ["Ga", 0.3333, 1.0, 0.1706], ["Ga", 0.1667, 0.1667, 0.1706], ["Ga", 0.3333, 0.5, 0.1706], ["Ga", 0.5, 0.8333, 0.1706], ["Ga", 0.5, 0.3333, 0.1706], ["Ga", 0.6667, 0.6667, 0.1706], ["Ga", 0.8333, 1.0, 0.1706], ["Ga", 0.6667, 0.1667, 0.1706], ["Ga", 0.8333, 0.5, 0.1706], ["Ga", 0.0, 0.8333, 0.1706], ["Ga", 1.0, 0.3333, 0.1706], ["N", 0.0, 0.5, 0.1846], ["N", 0.1667, 0.8333, 0.1846], ["N", 0.0, 0.0, 0.1846], ["N", 0.1667, 0.3333, 0.1846], ["N", 0.3333, 0.6667, 0.1846], ["N", 0.3333, 0.1667, 0.1846], ["N", 0.5, 0.5, 0.1846], ["N", 0.6667, 0.8333, 0.1846], ["N", 0.5, 0.0, 0.1846], ["N", 0.6667, 0.3333, 0.1846], ["N", 0.8333, 0.6667, 0.1846], ["N", 0.8333, 0.1667, 0.1846], ["Ga", 0.0, 0.5, 0.2274], ["Ga", 0.1667, 0.8333, 0.2274], ["Ga", 0.0, 0.0, 0.2274], ["Ga", 0.1667, 0.3333, 0.2274], ["Ga", 0.3333, 0.6667, 0.2274], ["Ga", 0.3333, 0.1667, 0.2274], ["Ga", 0.5, 0.5, 0.2274], ["Ga", 0.6667, 0.8333, 0.2274], ["Ga", 0.5, 0.0, 0.2274], ["Ga", 0.6667, 0.3333, 0.2274], ["Ga", 0.8333, 0.6667, 0.2274], ["Ga", 0.8333, 0.1667, 0.2274], ["N", 0.1667, 0.6667, 0.2414], ["N", 0.3333, 1.0, 0.2414], ["N", 0.1667, 0.1667, 0.2414], ["N", 0.3333, 0.5, 0.2414], ["N", 0.5, 0.8333, 0.2414], ["N", 0.5, 0.3333, 0.2414], ["N", 0.6667, 0.6667, 0.2414], ["N", 0.8333, 1.0, 0.2414], ["N", 0.6667, 0.1667, 0.2414], ["N", 0.8333, 0.5, 0.2414], ["N", 0.0, 0.8333, 0.2414], ["N", 1.0, 0.3333, 0.2414], ["H", 0.3333, 1.0, 0.2638], ["H", 0.1667, 0.1667, 0.2638], ["H", 0.3333, 0.5, 0.2638], ["H", 0.5, 0.8333, 0.2638], ["H", 0.6667, 0.6667, 0.2638], ["H", 0.6667, 0.1667, 0.2638], ["H", 0.8333, 0.5, 0.2638], ["H", 0.0, 0.8333, 0.2638], ["H", 1.0, 0.3333, 0.2638], ["O", 0.656, 0.1408, 0.9168], ["Ti", 0.1658, 0.9719, 0.9398], ["O", 0.3664, 0.3675, 0.7865], ["O", 0.8578, 0.0345, 0.8503], ["O", 0.542, 0.5111, 0.6532], ["O", 0.2828, 0.0741, 0.7989], ["O", 0.9674, 0.5012, 0.8106], ["O", 0.2823, 0.6672, 0.9613], ["O", 0.809, 0.3281, 0.8555], ["O", 0.6894, 0.3235, 0.7975], ["O", 0.7959, 0.4065, 0.7412], ["O", 0.477, 0.2313, 0.9022], ["Ti", 0.3052, 0.5708, 0.8635], ["Ti", 0.1158, 0.746, 0.882], ["O", 0.016, 0.9847, 0.9599], ["O", 0.8483, 0.2192, 0.805], ["O", 0.1742, 0.6457, 0.8616], ["O", 0.4903, 0.9854, 0.9601], ["P", 0.0026, 0.3299, 0.6642], ["Ti", 0.9817, 0.4749, 0.849], ["O", 0.1737, 0.9204, 0.7503], ["Ti", 0.7696, 0.5821, 0.8919], ["O", 0.5037, 0.6645, 0.8738], ["Ti", 0.5329, 0.5211, 0.78], ["O", 0.936, 0.613, 0.8708], ["O", 0.0072, 0.8447, 0.7029], ["Ti", 0.4598, 0.8249, 0.8071], ["Ti", 0.3254, 0.0455, 0.8387], ["P", 0.2284, 0.0822, 0.673], ["O", 0.6477, 0.296, 0.6529], ["O", 0.9007, 0.9878, 0.7274], ["O", 0.1001, 0.3963, 0.8539], ["Ti", 0.1488, 0.2528, 0.8538], ["O", 0.1318, 0.1408, 0.7559], ["O", 0.4717, 0.9971, 0.6535], ["O", 0.8069, 0.7749, 0.8632], ["O", 0.553, 0.6475, 0.7061], ["O", 0.9797, 0.377, 0.9121], ["O", 0.0941, 0.1825, 0.8171], ["Ti", 0.3232, 0.9522, 0.773], ["O", 0.3212, 0.9715, 0.9186], ["O", 0.6166, 0.1176, 0.7003], ["O", 0.1952, 0.9113, 0.8624], ["O", 0.9655, 0.4686, 0.9601], ["P", 0.6991, 0.449, 0.7267], ["O", 0.7118, 0.8713, 0.9609], ["O", 0.5081, 0.1501, 0.847], ["O", 0.0075, 0.3345, 0.6975], ["O", 0.7765, 0.4571, 0.9152], ["O", 0.8451, 0.6683, 0.6545], ["Ti", 0.3418, 0.8215, 0.9362], ["Ti", 0.8707, 0.3684, 0.7819], ["O", 0.6135, 0.025, 0.8155], ["Ti", 0.4475, 0.3412, 0.8771], ["O", 0.4914, 0.6482, 0.7672], ["O", 0.1775, 0.1349, 0.6984], ["Ti", 0.4603, 0.6976, 0.73], ["Ti", 0.6768, 0.2187, 0.8277], ["O", 0.0293, 0.4204, 0.7595], ["O", 0.3552, 0.2006, 0.6553], ["O", 0.8735, 0.1942, 0.6536], ["Ti", 0.3405, 0.8425, 0.6742], ["Ti", 0.5307, 0.1932, 0.6795], ["O", 0.3489, 0.7107, 0.6543], ["Ti", 0.6752, 0.9988, 0.9341], ["O", 0.7722, 0.1215, 0.7466], ["Ti", 0.4873, 0.6026, 0.921], ["O", 0.6289, 0.2873, 0.9593], ["Ti", 0.2191, 0.1968, 0.7898], ["Ti", 0.6646, 0.6498, 0.6747], ["O", 0.4895, 0.574, 0.9598], ["Ti", 0.9101, 0.9625, 0.8817], ["Ti", 0.5693, 0.0169, 0.7325], ["O", 0.6396, 0.8281, 0.8209], ["O", 0.6462, 0.8833, 0.738], ["O", 0.059, 0.6205, 0.7086], ["O", 0.6888, 0.8004, 0.6549], ["O", 0.2894, 0.5553, 0.9073], ["O", 0.2768, 0.5651, 0.7241], ["O", 0.3038, 0.012, 0.6879], ["O", 0.6254, 0.4858, 0.8668], ["O", 0.4303, 0.849, 0.71], ["Ti", 0.9814, 0.6962, 0.6844], ["O", 0.6183, 0.5778, 0.8144], ["O", 0.1468, 0.7789, 0.6572], ["Ti", 0.0909, 0.4871, 0.7239], ["O", 0.1372, 0.3358, 0.6526], ["O", 0.435, 0.4303, 0.9096], ["O", 0.4115, 0.8367, 0.768], ["O", 0.3212, 0.1354, 0.9577], ["O", 0.803, 0.9701, 0.911], ["O", 0.697, 0.6759, 0.9155], ["Ti", 0.8276, 0.3356, 0.9335], ["Ti", 0.8385, 0.825, 0.9408], ["O", 0.5021, 0.8282, 0.9217], ["O", 0.1118, 0.0038, 0.6506], ["O", 0.9947, 0.4591, 0.6529], ["O", 0.4722, 0.0839, 0.7528], ["O", 0.8046, 0.1606, 0.9588], ["O", 0.6336, 0.4972, 0.7505], ["O", 0.3276, 0.4145, 0.8586], ["O", 0.3662, 0.6629, 0.8268], ["O", 0.16, 0.3795, 0.959], ["O", 0.1702, 0.8465, 0.9629], ["P", 0.7961, 0.995, 0.7477], ["O", 0.8408, 0.6989, 0.9631], ["Ti", 0.7848, 0.0265, 0.8149], ["Ti", 0.4944, 0.1508, 0.9342], ["Ti", 0.0844, 0.9997, 0.7293], ["O", 0.9925, 0.8669, 0.9107], ["O", 0.1666, 0.7014, 0.9169], ["O", 0.5756, 0.3296, 0.7093], ["O", 0.3009, 0.194, 0.8522], ["Ti", 0.6363, 0.6928, 0.8452], ["O", 0.8314, 0.9718, 0.779], ["Ti", 0.1384, 0.4947, 0.9356], ["O", 0.0761, 0.1274, 0.8839], ["O", 0.7762, 0.5715, 0.7045], ["O", 0.3443, 0.902, 0.8142]]}, "definitions": "The barrier for holes is the channel's valence edge less the insulator's, and that for electrons is the insulator's conduction edge less the channel's. By our own rule, the glass's valence edge passes over one filled level for every 20 anions, which in oxides usually puts it 0.2 to 0.7 eV under the highest, and with nitrogen can put it further. Its conduction edge passes over up to as many empty levels that are spread over fewer than ten atoms.", "run_times": ["r²SCAN and HSE06 on the channel's crystal (4 atoms): 11 s on 16 vCPUs (Intel Xeon).", "melt, quench and vibrations of the glass with PET-MAD, 6 runs (107 atoms): 1,741 to 2,108 s each on 4 vCPUs (AMD EPYC).", "r²SCAN relaxation of the glass in the DFT code, 6 runs (107 atoms): 352 to 681 s each on 16 vCPUs (AMD EPYC, Intel Xeon).", "levels of the glass in the DFT code, once with HSE06 and twice with dielectric-dependent PBE0, 6 runs (107 atoms): 315 to 547 s each on 16 vCPUs (AMD EPYC, Intel Xeon).", "melt and quench of the insulator on the channel with PET-MAD, 10 runs (287 atoms): 786 to 1,757 s each on 16 vCPUs (AMD EPYC, Intel Xeon).", "r²SCAN relaxation of the stack in the DFT code, 10 runs (377 atoms): 444 to 1,062 s each on 16 vCPUs (AMD EPYC, Intel Xeon)."]}